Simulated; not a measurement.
{"material": "amorphous Ta₀.₉Y₀.₁O₂.₄ on monolayer WS₂", "family": "amorphous insulators on monolayer channels", "design": {"channel": "WS2", "host": "Ta", "guest": "Y", "share": 0.1, "nitrogen": 0}, "what": "one cell of amorphous Ta₀.₉Y₀.₁O₂.₄", "formula": "Ta27Y3O72", "method": "Quenched from the melt with the learned potential PET-MAD, which also gave the vibrations, and relaxed with its cell in r²SCAN (our DFT code). The gap with vibrations is from one snapshot, so its difference from the gap at rest is noisy. A gap is at Γ. It passes over one filled level for every 20 anions, and up to as many empty ones that are spread over fewer than ten atoms. The optical permittivity is from r²SCAN in VASP.", "check_against_measurements": {"summary": "This method failed its check, against 20 barriers for holes by photoemission on MoS₂ and WS₂ of one or more layers. A change of insulator was 1.31 eV off (root mean square), where 0.5 was allowed and predicting no change gives 1.28. The values were 1.0 eV off, and the worst, one each of TiO₂ and ZnO, 2.5 eV. Three changes of channel on silica were 0.95 eV off, against 0.57. Six conduction edges by internal photoemission were from 0.4 eV too low to 1.4 eV too high. These figures are from before hydrogen was tethered to the anions in the melt. The channel's gap, which the barrier for electrons subtracts, is unchecked, as are the density, the permittivity and the bonds.", "properties": {}}, "caveats": ["By our own rule, a cell is partly crystallised if its cations' strongest Bragg peak is over half a perfect crystal's. Glassy ones have 0.15 to 0.4 of it, and some lie between.", "The hybrid's gaps of these glasses can miss those of real films by about 2 eV either way. Silica's is 9.9 eV against a measured 8.9 (Afanas'ev and Stesmans, 2000)."], "quench_ps": 13.8, "partly_crystallised": false, "density_g_cm3": 6.822, "optical_permittivity_zz": 3.888, "gap_ev": {"r2scan": 4.037, "hse06": 5.103, "dielectric_dependent_pbe0": 5.939, "dielectric_dependent_pbe0_with_vibrations": 5.631}, "cations": {"Ta": {"anions_around": 5.667, "median_bond_angstrom": 1.966}, "Y": {"anions_around": 6.333, "median_bond_angstrom": 2.331}}, "largest_force_left_ev_angstrom": 0.024, "structure_from_learned_potential": {"lattice_angstrom": [[11.573, 0.0, 0.0], [0.0, 11.573, 0.0], [0.0, 0.0, 11.573]], "sites_fractional": [["Ta", 0.7081, 0.198, 0.8643], ["O", 0.955, 0.6884, 0.0643], ["Ta", 0.0835, 0.7055, 0.444], ["O", 0.6465, 0.5968, 0.9096], ["Y", 0.4749, 0.2686, 0.6541], ["O", 0.5724, 0.3955, 0.5634], ["O", 0.3885, 0.795, 0.3333], ["Ta", 0.9891, 0.614, 0.2126], ["O", 0.8437, 0.7199, 0.251], ["O", 0.559, 0.1378, 0.506], ["O", 0.3327, 0.1626, 0.7624], ["Ta", 0.3922, 0.5778, 0.2595], ["O", 0.372, 0.0141, 0.4425], ["O", 0.6892, 0.0807, 0.1129], ["O", 0.0649, 0.3851, 0.8697], ["Ta", 0.6391, 0.35, 0.4294], ["Y", 0.1787, 0.0205, 0.6888], ["Ta", 0.841, 0.8024, 0.0834], ["Ta", 0.3745, 0.2142, 0.9075], ["Ta", 0.7163, 0.0905, 0.4999], ["O", 0.0214, 0.152, 0.7985], ["O", 0.4072, 0.499, 0.4058], ["O", 0.3058, 0.8797, 0.6449], ["O", 0.3662, 0.0769, 0.0124], ["O", 0.141, 0.9994, 0.8729], ["O", 0.6645, 0.4867, 0.1385], ["O", 0.9202, 0.1378, 0.0625], ["O", 0.8224, 0.3066, 0.7911], ["O", 0.3553, 0.2404, 0.5049], ["Ta", 0.1973, 0.3036, 0.5504], ["O", 0.4095, 0.466, 0.1519], ["O", 0.224, 0.5147, 0.9783], ["Ta", 0.4151, 0.1593, 0.3674], ["Ta", 0.4202, 0.7695, 0.7236], ["O", 0.3382, 0.666, 0.8137], ["O", 0.76, 0.2541, 0.4809], ["O", 0.5405, 0.6379, 0.2583], ["Ta", 0.6554, 0.7613, 0.5647], ["Ta", 0.3647, 0.8619, 0.4853], ["O", 0.1916, 0.7809, 0.9723], ["Ta", 0.1144, 0.3904, 0.0341], ["O", 0.5436, 0.8909, 0.0494], ["O", 0.6858, 0.6918, 0.4247], ["Ta", 0.5338, 0.0427, 0.0831], ["O", 0.1772, 0.9714, 0.2742], ["O", 0.0864, 0.7509, 0.2616], ["O", 0.2989, 0.4181, 0.6286], ["O", 0.0944, 0.5068, 0.1545], ["O", 0.201, 0.833, 0.4405], ["Ta", 0.132, 0.1196, 0.2165], ["O", 0.2871, 0.674, 0.1573], ["O", 0.6913, 0.7165, 0.1157], ["O", 0.5586, 0.6739, 0.6602], ["O", 0.9641, 0.8157, 0.4847], ["O", 0.4578, 0.6541, 0.0061], ["Ta", 0.2887, 0.5457, 0.5129], ["O", 0.6317, 0.1834, 0.7272], ["O", 0.8535, 0.062, 0.5943], ["O", 0.2739, 0.1806, 0.2914], ["Ta", 0.2582, 0.9387, 0.972], ["Ta", 0.9837, 0.0486, 0.9423], ["O", 0.4807, 0.0717, 0.2353], ["O", 0.8564, 0.9351, 0.1786], ["O", 0.9473, 0.9022, 0.9772], ["O", 0.0497, 0.3476, 0.6281], ["O", 0.985, 0.1202, 0.2825], ["O", 0.7145, 0.9196, 0.5206], ["O", 0.7482, 0.0677, 0.346], ["Ta", 0.242, 0.8206, 0.2546], ["O", 0.25, 0.2903, 0.9678], ["Ta", 0.7078, 0.617, 0.2631], ["Ta", 0.6093, 0.7435, 0.956], ["O", 0.9922, 0.5889, 0.3784], ["Ta", 0.2934, 0.6559, 0.9818], ["O", 0.7901, 0.2661, 0.2179], ["Ta", 0.7956, 0.3827, 0.111], ["O", 0.5253, 0.2826, 0.3322], ["O", 0.8165, 0.0819, 0.8754], ["O", 0.1239, 0.0481, 0.068], ["Ta", 0.9813, 0.3019, 0.7649], ["O", 0.5112, 0.855, 0.5633], ["O", 0.7, 0.4805, 0.3643], ["Y", 0.5402, 0.4696, 0.9961], ["O", 0.5532, 0.1495, 0.9464], ["O", 0.121, 0.2726, 0.1434], ["O", 0.1836, 0.4056, 0.4334], ["O", 0.3621, 0.6819, 0.5693], ["O", 0.7536, 0.8214, 0.9444], ["O", 0.9413, 0.3854, 0.0411], ["O", 0.2375, 0.6242, 0.367], ["Ta", 0.8323, 0.0949, 0.2041], ["O", 0.1386, 0.6191, 0.5665], ["O", 0.793, 0.776, 0.6612], ["Ta", 0.8889, 0.8979, 0.6032], ["O", 0.8547, 0.5126, 0.209], ["O", 0.3098, 0.8906, 0.1245], ["O", 0.1511, 0.1476, 0.5588], ["O", 0.0153, 0.919, 0.6932], ["O", 0.4666, 0.341, 0.8607], ["O", 0.5458, 0.8121, 0.8209], ["O", 0.352, 0.8954, 0.8533], ["O", 0.7, 0.3273, 0.9836]]}, "structure_after_r2scan": {"lattice_angstrom": [[11.499, 0.081, 0.335], [0.081, 11.59, -0.448], [0.335, -0.448, 11.541]], "sites_fractional": [["Ta", 0.7066, 0.1911, 0.8482], ["O", 0.9679, 0.681, 0.0609], ["Ta", 0.0826, 0.7116, 0.4499], ["O", 0.6521, 0.5718, 0.8973], ["Y", 0.4812, 0.2659, 0.6535], ["O", 0.5576, 0.4021, 0.5627], ["O", 0.3818, 0.7922, 0.336], ["Ta", 0.9841, 0.6238, 0.216], ["O", 0.8395, 0.7261, 0.2433], ["O", 0.555, 0.141, 0.498], ["O", 0.3421, 0.1471, 0.7577], ["Ta", 0.3861, 0.5852, 0.2626], ["O", 0.3713, 0.0146, 0.4497], ["O", 0.6877, 0.0798, 0.1104], ["O", 0.0747, 0.4011, 0.8798], ["Ta", 0.6335, 0.3601, 0.4241], ["Y", 0.1729, 0.0373, 0.6905], ["Ta", 0.8449, 0.7897, 0.0721], ["Ta", 0.3853, 0.1962, 0.9042], ["Ta", 0.7208, 0.1073, 0.5037], ["O", 0.0374, 0.1644, 0.8033], ["O", 0.4032, 0.5074, 0.4033], ["O", 0.2933, 0.8867, 0.6539], ["O", 0.3751, 0.0706, 0.0107], ["O", 0.1406, 0.9947, 0.8776], ["O", 0.6642, 0.4815, 0.1364], ["O", 0.919, 0.1106, 0.0418], ["O", 0.8248, 0.3024, 0.7977], ["O", 0.3562, 0.2485, 0.5161], ["Ta", 0.1946, 0.3108, 0.5494], ["O", 0.4078, 0.4665, 0.1525], ["O", 0.2394, 0.5061, 0.9828], ["Ta", 0.4201, 0.156, 0.3732], ["Ta", 0.4147, 0.7702, 0.7272], ["O", 0.3402, 0.6616, 0.8123], ["O", 0.7533, 0.2686, 0.4776], ["O", 0.5367, 0.642, 0.2548], ["Ta", 0.6521, 0.7716, 0.5638], ["Ta", 0.3607, 0.8662, 0.4948], ["O", 0.1948, 0.7792, 0.9762], ["Ta", 0.1231, 0.3845, 0.0402], ["O", 0.5557, 0.8809, 0.0436], ["O", 0.6855, 0.7106, 0.4136], ["Ta", 0.5373, 0.0337, 0.0765], ["O", 0.1747, 0.9819, 0.2922], ["O", 0.0877, 0.756, 0.2668], ["O", 0.2802, 0.4361, 0.6311], ["O", 0.0931, 0.508, 0.1571], ["O", 0.1969, 0.8413, 0.4508], ["Ta", 0.1384, 0.1299, 0.2265], ["O", 0.286, 0.6765, 0.1595], ["O", 0.6948, 0.7045, 0.1049], ["O", 0.557, 0.6721, 0.6398], ["O", 0.9704, 0.838, 0.5003], ["O", 0.462, 0.6454, 0.0012], ["Ta", 0.2783, 0.5507, 0.517], ["O", 0.6485, 0.1776, 0.7004], ["O", 0.866, 0.0792, 0.5778], ["O", 0.2755, 0.1853, 0.3107], ["Ta", 0.2543, 0.9343, 0.9809], ["Ta", 0.9687, 0.0208, 0.9037], ["O", 0.4774, 0.064, 0.2325], ["O", 0.8507, 0.9297, 0.1675], ["O", 0.9507, 0.8852, 0.9669], ["O", 0.0461, 0.3554, 0.6402], ["O", 0.9783, 0.1285, 0.2694], ["O", 0.7096, 0.9408, 0.5485], ["O", 0.7542, 0.0662, 0.3477], ["Ta", 0.2394, 0.8333, 0.2613], ["O", 0.2586, 0.2812, 0.9657], ["Ta", 0.7027, 0.6196, 0.2561], ["Ta", 0.6177, 0.7241, 0.9444], ["O", 0.9761, 0.6085, 0.3826], ["Ta", 0.2983, 0.6505, 0.9846], ["O", 0.782, 0.2648, 0.2195], ["Ta", 0.7962, 0.3721, 0.1114], ["O", 0.5239, 0.2807, 0.3319], ["O", 0.8067, 0.0671, 0.8488], ["O", 0.1527, 0.0465, 0.0859], ["Ta", 0.9872, 0.3114, 0.7805], ["O", 0.5038, 0.8625, 0.5745], ["O", 0.6884, 0.4915, 0.3615], ["Y", 0.5442, 0.4589, 0.9965], ["O", 0.5617, 0.1315, 0.9331], ["O", 0.1343, 0.2769, 0.1542], ["O", 0.18, 0.4074, 0.4352], ["O", 0.3534, 0.6888, 0.5725], ["O", 0.7659, 0.7922, 0.929], ["O", 0.9498, 0.3571, 0.047], ["O", 0.227, 0.622, 0.3716], ["Ta", 0.8323, 0.0917, 0.1954], ["O", 0.1254, 0.6319, 0.5731], ["O", 0.7875, 0.7842, 0.6548], ["Ta", 0.8748, 0.9182, 0.6126], ["O", 0.854, 0.5143, 0.2017], ["O", 0.3134, 0.8905, 0.1266], ["O", 0.1509, 0.155, 0.5616], ["O", 0.9809, 0.9484, 0.7294], ["O", 0.4825, 0.32, 0.8577], ["O", 0.5499, 0.7906, 0.8198], ["O", 0.3595, 0.8912, 0.855], ["O", 0.7012, 0.3105, 0.9869]]}, "run_times": ["r²SCAN and HSE06 on the channel in our DFT code, 2 runs (3 to 12 atoms): 22 to 28 s each on 16 vCPUs (AMD EPYC, Intel Xeon).", "melt, quench and vibrations of the glass with PET-MAD, 6 runs (102 atoms): 2,096 to 2,597 s each on 4 vCPUs (AMD EPYC).", "r²SCAN relaxation of the glass in our DFT code, 6 runs (102 atoms): 348 to 755 s each on 16 vCPUs (AMD EPYC).", "levels of the glass in our DFT code, once with HSE06 and twice with dielectric-dependent PBE0, 6 runs (102 atoms): 241 to 563 s each on 16 vCPUs (AMD EPYC).", "melt and quench of the film with PET-MAD, 16 runs (121 atoms): 1,140 to 2,093 s each on 4 vCPUs (AMD EPYC, Intel Xeon).", "relaxation of the sheet on the film with PET-MAD and D3, 16 runs (157 atoms): 261 to 845 s each on 4 vCPUs (AMD EPYC, Intel Xeon).", "r²SCAN+rVV10 relaxation of the stack in our DFT code, 16 runs (157 atoms): 61 to 223 s each on 16 vCPUs (AMD EPYC, Intel Xeon)."]}